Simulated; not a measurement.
{"formula": "TiNb4S8", "space_group": "P6_3/mmc", "property": "electric field gradients and quadrupole couplings", "method": {"name": "r²SCAN", "program": "dft", "known_error": "In our tests on 74 crystals, none a known magnet or with a U, 83 quadrupole couplings lay typically 10% from the measured ones, but small ones can be far off, and in four salts with nearly degenerate d orbitals Fe's Mössbauer splittings were mostly 1.6 to 3 times too large."}, "notes": ["The gradients are for atoms at rest. Vzz is the tensor's principal value of largest size. A coupling is the size of eQVzz/h, for the isotope's tabulated quadrupole moment Q (Stone, IAEA, INDC(NDS)-0833, 2021). A site's number counts its element's sites in the structure's order.", "The remaining notes are on the crystal's structure and ground state.", "Without a U, r²SCAN can turn an insulating sulfide or selenide with moments into a metal, as r²SCAN did GaV₄S₈ in our tests, though most such metals had no gap in HSE06 either."], "caution": "Some of these results are doubtful; see the notes after them.", "values": {"sites": {"Ti": {"Vzz_1e21_V_per_m2": -3.76, "asymmetry": 0.01, "isotope": "49Ti", "quadrupole_coupling_size_MHz": 22.4, "highest_NQR_line_MHz": 4.81}, "Nb1": {"Vzz_1e21_V_per_m2": -4.91, "asymmetry": 0.04, "Vzz_axis": "along c", "isotope": "93Nb", "quadrupole_coupling_size_MHz": 38.0, "highest_NQR_line_MHz": 6.33}, "Nb2": {"Vzz_1e21_V_per_m2": -3.8, "asymmetry": 0.28, "Vzz_axis": "along c", "isotope": "93Nb", "quadrupole_coupling_size_MHz": 29.4, "highest_NQR_line_MHz": 4.87}, "S1": {"Vzz_1e21_V_per_m2": -3.64, "asymmetry": 0.04, "isotope": "33S", "quadrupole_coupling_size_MHz": 6.11, "highest_NQR_line_MHz": 3.06}, "S2": {"Vzz_1e21_V_per_m2": 1.68, "asymmetry": 0.51, "isotope": "33S", "quadrupole_coupling_size_MHz": 2.82, "highest_NQR_line_MHz": 1.47}}}, "structure": {"cell": {"a": 6.681, "c": 12.318}, "sites": [["Ti", "2a", 0, 0, 0], ["Nb", "2b", 0, 0, 0.25], ["Nb", "6h", 0.4946, 0.9892, 0.25], ["S", "4f", "1/3", "2/3", 0.1214], ["S", "12k", 0.1666, 0.3332, 0.6224]], "relaxed_in": "r²SCAN", "starting_structure": "a calculated one from the Materials Project"}, "ground_state": {"method": "r²SCAN", "program": "dft", "energy_above_hull_meV_per_atom": 0, "magnetic_order": "ferromagnetic"}, "notes_on_the_results": {"notes": ["By Löwdin's projections, Nb1's d orbitals hold 4.19 electrons, and dxy + dx²−y² − (dxz + dyz)/2 − dz² is 0.00, with z along the axis of Vzz; Nb2's d orbitals hold 4.19 electrons, and dxy + dx²−y² − (dxz + dyz)/2 − dz² is +0.04, with z along the axis of Vzz. These counts move charge from anions to cations, so they compare only between sites with like neighbours, and to about 0.03 electron. A positive imbalance makes Vzz more positive, but uneven p orbitals, which aren't counted, often outweigh it.", "At Ti, S1 and S2, a coarser mesh of k-points may change the gradient by up to a quarter, or by 0.04 × 10²¹ V/m² where it is small.", "The gradients are those of the magnetic state, whose order, uneven filling of the orbitals or slight distortion can give a site a gradient or an asymmetry that the structure's symmetry forbids. Where it makes a site's atoms differ, the largest is given. Vzz runs from −4.91 to −4.37 at Nb1, from −3.80 to −3.12 at Nb2, from −3.76 to −3.54 at Ti and from +1.54 to +1.68 at S2. An NQR line leaves out the hyperfine field of that order, which would split it.", "The remaining notes are on the crystal's structure and ground state.", "DFT often gives a metal weak moments that the real one lacks, so this one's may not be real."]}, "run_times": {"this_property": ["r²SCAN single point with electric field gradients, 2 runs (52 atoms, spin-polarised): 2.8 min (54 k-points) and 4.2 min (108 k-points) on 16 vCPUs (AMD EPYC).", "r²SCAN single point (52 atoms, 128 k-points, spin-polarised): 6.4 min on 16 vCPUs (AMD EPYC).", "Together these used 3.6 vCPU-hours."]}}